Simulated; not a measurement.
{"step": "SiBr2CH3* → SiBrCH3* + Br*", "face": "NbSi₂(10-12)", "about": "Part of a network of reactions for the thermal atomic layer deposition of NbSi2 on itself. The slab was cut from the crystal at rev-vdW-DF2's lattice (a = 4.810, c = 6.607 Å), and is 7.6 Å thick, with its lowest 52% of atoms held and Si outermost. In rev-vdW-DF2 it had the lowest surface energy, by only 1 to 3%, of 24 endings of 6 low-index faces that aren't polar, each in its smallest cell, at chemical potentials midway between those of the film's equilibria with its two neighbouring solids. In rev-vdW-DF2's tests of this slab with Cl, CO and an adatom, a finer k-mesh than the energies' moved an energy of adsorption by up to 0.006 eV (0.5%), a wider cell (where the site was the same) by 0.01 eV (1.0%), and more held layers by 0.03 eV (2.5%), where the percentages are of those energies' mean size.", "method": "Plane-wave PAW DFT in our DFT code. rev-vdW-DF2 made the structures and vibrations, from starts that learned potentials proposed, and r²SCAN+rVV10, optB88-vdW and RPBE are single points on those structures. optB88-vdW is close kin to rev-vdW-DF2, so their agreement shows little, and RPBE has no dispersion, so it binds large fragments too weakly. A star marks what is adsorbed. Each fragment is alone in its cell on a clean face, where a film that grows is crowded and rough. Energies are electronic, with no zero-point energy unless they say so. The slab is Nb27Si60, with its lowest 45 atoms held, in a cell of 1.53 nm² by 25 Å, with a dipole correction. Its k-mesh is 2×2 shifted for structures and 3×3 shifted for energies, which are extrapolated from a Gaussian smearing of 0.2 eV. Each energy had a search for lower electronic states. rev-vdW-DF2's also tested for a magnet, and the other methods have spin only where it found one. Wavenumbers are with the slab held still, so by the reduced mass the stretch of a bond to one of its atoms is too low, by up to about half where that atom is much the lighter. Reactants and products are each at their lowest found, and apart, from runs that aren't among those timed here. Atoms count as bonded within 1.22 times the sum of their covalent radii plus 0.1 Å, and hollows of different stacking aren't told apart.", "search": "The learned potential PET-MAD began 18 scans and 40 guesses with the bonds half made, and refined the lowest, which it also tried at 24 other places. Another learned potential climbed from 32 copies of the lowest tops. DFT tried 3 of the lowest paths, and a lower one may exist. Moves between sites and conformers are taken to be faster than the step. One calculator jumped between all these structures, which is the likely cause of any warning on its trajectory's energy.", "known_errors": ["Against 15 barriers of small molecules on Ru, Rh, Ir and NiAl, derived from measurements (three are those of functionals that match molecular beams, one of them RPBE), the mean absolute error was 0.41 eV (46% of the mean size) in rev-vdW-DF2, 0.50 (55%) in r²SCAN+rVV10, 0.35 (39%) in optB88-vdW and 0.16 (18%) in RPBE. On average rev-vdW-DF2 put the 7 from the gas 0.56 eV (77%) too low, the 5 splittings on the surface 0.29 eV (31%) too low and the 3 recombinations 0.28 eV (22%) too high. In rev-vdW-DF2, 29 differences between them of over 0.2 eV (0.87 on average) were 58% off, and 86% had the right sign. So rev-vdW-DF2 missed our pass mark (0.2 eV and 25%, with differences under 50% off and 85% right in sign). RPBE met it. Trends between faces are barely tested. No measured case had a halogen, a precursor or a large ligand, or was on Mo or a silicide.", "A random 162 steps were searched again on PET-MAD alone, about three times as hard and from another seed. In rev-vdW-DF2 its top was over 0.1 eV lower (about 14% of a typical barrier) in 24, and that much higher in 11. Only 10 of the lower ones were converged saddles that lead to the products, and those were at most 0.5 eV lower.", "As a test of the program alone, VASP made r²SCAN+rVV10 single points on the same structures for 1099 steps of smaller fragments without spin. Its barriers differed from our DFT code's by a mean 0.004 eV (0.6% of their mean size), and by at most 0.03."], "outcome": "On the lowest proposed path DFT found no saddle, and its start relaxed straight to the products. The top is no stationary point: DFT relaxed it with its reacting coordinates held where PET-MAD's path was highest, and with springs on any other bond within the adsorbate that was about to part.", "top_above_the_reactants_eV": {"rev-vdW-DF2": 0.08, "r²SCAN+rVV10": 0.09, "optB88-vdW": 0.11, "RPBE": 0.15, "range": "0.07 eV, 65% of their mean size (0.03 eV without RPBE)"}, "reaction_energy_eV": {"rev-vdW-DF2": -0.42, "r²SCAN+rVV10": -0.61, "optB88-vdW": -0.39, "RPBE": -0.44, "range": "0.22 eV, 47% of their mean size (0.22 eV without RPBE)", "signs": "agree"}, "rates": {"about": "By transition-state theory, at kT/h over the highest in free energy of the top and the two sides, with no tunnelling, diffusion or count of equivalent paths. Where two fragments meet, a constant is per site, and is to be multiplied by both coverages. The adsorbate's atoms vibrate harmonically on a rigid slab, with imaginary modes and those under 50 cm⁻¹ raised to that, which understates the entropy of what is loosely bound.", "°C": [200, 300, 400], "forward": {"rev-vdW-DF2_zero_point_change_to_the_top_eV": -0.02, "rev-vdW-DF2_prefactor_over_the_top_at_300_°C_per_s": "3.3e+12", "log10_rate_constant_per_s": {"rev-vdW-DF2": [11.8, 11.9, 12.0], "r²SCAN+rVV10": [11.7, 11.8, 12.0], "optB88-vdW": [11.5, 11.7, 11.8], "RPBE": [11.0, 11.3, 11.5], "range": [0.8, 0.6, 0.5], "range_without_RPBE": [0.3, 0.2, 0.2]}}, "backward": {"rev-vdW-DF2_zero_point_change_to_the_top_eV": -0.02, "rev-vdW-DF2_prefactor_over_the_top_at_300_°C_per_s": "3.1e+12", "log10_rate_constant_per_s": {"rev-vdW-DF2": [7.3, 8.2, 8.8], "r²SCAN+rVV10": [5.2, 6.5, 7.4], "optB88-vdW": [7.3, 8.2, 8.9], "RPBE": [6.3, 7.4, 8.2], "range": [2.1, 1.7, 1.5], "range_without_RPBE": [2.1, 1.7, 1.5]}}}, "in_rev-vdW-DF2": {"apart": {"SiBr2CH3*": "Si to 1 Nb; Br to 1 Nb", "Br*": "Br to 1 Nb and 1 Si", "SiBrCH3*": "Si to 1 Nb and 2 Si; Br to 1 Nb"}, "along_the_path": {"top": {"eV_against_the_top_on_the_structures_mesh": 0.0, "parting_Si5–Br6_Å": 2.66, "bonded": "Si to 1 Nb; Br to 1 Nb and 1 Si"}, "after": {"eV_against_the_top_on_the_structures_mesh": -0.44, "parting_Si5–Br6_Å": 4.11, "bonded": "Si to 1 Nb and 1 Si; Br to 1 Nb and 1 Si"}}, "at_the_top": {"bonds_to_the_slab_Å": {"Si5–Nb(s)": [2.57], "Br6–Si(s)": [2.68], "Br6–Nb(s)": [2.82]}, "own_bonds_Å": {"C1–H2": 1.1, "C1–H3": 1.1, "C1–H4": 1.1, "C1–Si5": 1.89, "Si5–Br6": 2.66, "Si5–Br7": 2.35}, "bader_charge_e": -0.51, "bader_charges_e": {"C1": -0.72, "H2": 0.04, "H3": 0.03, "H4": 0.02, "Si5": 1.24, "Br6": -0.51, "Br7": -0.61}, "work_function_eV": {"clean": 4.98, "with_it": 4.79}, "d_band_centre_of_the_bonded_atoms_when_clean_eV": 0.62, "largest_move_of_a_slab_atom_Å": 0.2, "wavenumbers_cm-1": "21i 33 44 65 80 99 116 116 173 193 232 324 660 721 768 1216 1383 1386 2937 3009 3036", "structure_Å": "C1 0.00 0.00 2.70; H2 0.29 -0.37 3.69; H3 -0.14 1.09 2.76; H4 -0.95 -0.45 2.40; Si5 1.35 -0.32 1.42; Br6 1.72 -2.92 1.86; Br7 3.21 0.21 2.75; Nb(s) 1.53 -0.13 -1.14; Nb(s) 2.93 -3.03 -0.69; Si(s) 0.58 -4.29 -0.14"}}, "notes": ["Another path has a saddle in rev-vdW-DF2, at +0.10 eV from this top."], "run_times": ["a search for a fragment's poses with the learned potential PET-MAD (94 atoms): 408 s on 16 vCPUs (AMD EPYC).", "a search for a step's saddles with the learned potential PET-MAD (94 atoms): 686 s on 16 vCPUs (AMD EPYC).", "rev-vdW-DF2 search for a saddle and its ends in our DFT code, with the learned potential PET-MAD choosing the steps, 2 runs (94 atoms): 118 to 1,293 s each on 16 vCPUs (AMD EPYC).", "rev-vdW-DF2 relaxation of a slab in our DFT code (87 atoms): 33 s on 16 vCPUs (AMD EPYC).", "rev-vdW-DF2 single point on a slab in our DFT code, with a search for lower electronic states, 3 runs (87 to 94 atoms): 16 to 285 s each on 16 vCPUs (AMD EPYC).", "r²SCAN+rVV10 single point on a slab in our DFT code, with a search for lower electronic states, 2 runs (87 to 94 atoms): 89 to 239 s each on 16 vCPUs (AMD EPYC, Intel Xeon).", "optB88-vdW single point on a slab in our DFT code, with a search for lower electronic states, 2 runs (87 to 94 atoms): 48 to 49 s each on 16 vCPUs (AMD EPYC).", "RPBE single point on a slab in our DFT code, with a search for lower electronic states, 2 runs (87 to 94 atoms): 24 to 73 s each on 16 vCPUs (AMD EPYC, Intel Xeon).", "searches for saddles and their ends with a learned potential, and not DFT (94 atoms): 17 s on one shared H100.", "rev-vdW-DF2 force constants of an adsorbate by finite differences in our DFT code, 2 runs (94 atoms): 510 to 573 s each on 16 vCPUs (Intel Xeon)."]}